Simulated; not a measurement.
{"formula": "Zr(H2PO4)(PO4)·2H2O", "space_group": "P2_1", "property": "Seebeck coefficient against doping and temperature", "of": {"carriers": "electrons"}, "method": {"name": "Boltzmann equation at a constant relaxation time, on r²SCAN's bands with spin–orbit coupling and without rVV10", "program": "The DFT code and BoltzTraP2 26.3.1", "known_error": "In our only tests with gaps over 1 eV in r²SCAN, on three oxides and TiCoSb, whose gaps reach 2.2 eV, it fell short of all 14 measured coefficients, typically by a third. Our checks add no k-points between the lines that a note describes, so a value can occasionally be off by several times what they show, above all where many bands cross near an edge, as in a supercell."}, "notes": ["Each mass is that of one parabolic band with as many electrons and the same conductivity or Seebeck coefficient.", "While one sign of carrier conducts, the coefficient depends on how the relaxation time changes with energy, and not on its length. The second set of values has scattering in proportion to the density of states, which in doped crystals missed measurements by more, nearly always falling short, and sometimes had the wrong sign.", "Doping only moves the Fermi level in the static crystal's bands, which is crude at 10²¹ per cm³. Phonon drag and polarons are left out, and whether the crystal can be so doped or so heated isn't calculated.", "The remaining notes are on the crystal's structure and ground state.", "The gap in r²SCAN+rVV10 is typically 20 to 30% too narrow, by our tests."], "caution": "Some of these results are doubtful; see the notes after them.", "values": {"net_doping_per_cm3": [1e+18, 1e+19, 1e+20, 1e+21], "seebeck_coefficient_microvolt_per_K": {"300 K": [-705, -507, -309, -123], "600 K": [-780, -582, -384, -191], "900 K": [-821, -622, -424, -229]}, "seebeck_coefficient_with_scattering_by_density_of_states_microvolt_per_K": {"300 K": [-685, -486, -287, -84], "600 K": [-747, -548, -350, -157], "900 K": [-796, -597, -399, -206]}, "seebeck_coefficient_by_axis_microvolt_per_K": {"best conducting": {"300 K": [-704, -506, -308, -127], "600 K": [-775, -577, -379, -184], "900 K": [-806, -608, -410, -211]}, "second": {"300 K": [-708, -510, -309, -102], "600 K": [-801, -603, -406, -223], "900 K": [-874, -676, -478, -288]}, "third": {"300 K": [-637, -438, -240, -63], "600 K": [-724, -526, -328, -144], "900 K": [-776, -578, -380, -188]}}, "conductivity_over_relaxation_time_1e18_per_ohm_m_s": {"300 K": [0.0051, 0.051, 0.51, 4.5], "600 K": [0.004, 0.04, 0.39, 3.6], "900 K": [0.0032, 0.032, 0.32, 3.0]}, "conductivity_over_relaxation_time_by_axis_1e18_per_ohm_m_s": {"best conducting": {"300 K": [0.013, 0.13, 1.2, 11], "600 K": [0.0098, 0.097, 0.97, 8.9], "900 K": [0.0076, 0.076, 0.75, 7.0]}, "second": {"300 K": [0.0027, 0.027, 0.27, 2.4], "600 K": [0.0022, 0.021, 0.21, 2.0], "900 K": [0.0021, 0.021, 0.21, 2.1]}, "third": {"300 K": [1e-05, 0.0001, 0.00093, 0.0048], "600 K": [4.7e-06, 4.7e-05, 0.00045, 0.0034], "900 K": [3e-06, 3e-05, 0.00029, 0.0025]}}, "fermi_level_above_the_conduction_band_bottom_eV": {"300 K": [-0.16, -0.1, -0.04, 0.04], "600 K": [-0.37, -0.25, -0.13, 0.0], "900 K": [-0.6, -0.42, -0.24, -0.05]}, "conductivity_mass_in_electron_masses": {"300 K": [5.5, 5.5, 5.6, 6.2], "600 K": [7.1, 7.1, 7.2, 7.8], "900 K": [8.7, 8.7, 8.8, 9.3]}, "seebeck_mass_in_electron_masses": {"300 K": [5.2, 5.1, 5.1, 4.7], "600 K": [4.6, 4.6, 4.6, 4.4], "900 K": [4.2, 4.2, 4.2, 4.1]}, "highest_power_factor_over_relaxation_time_1e10_W_per_m_K2_s": {"300 K": 7.3, "600 K": 13, "900 K": 16}, "doping_at_that_power_factor_per_cm3": {"300 K": 5e+20, "600 K": 1e+21, "900 K": 1e+21}, "seebeck_coefficient_at_that_power_factor_microvolt_per_K": {"300 K": -168, "600 K": -191, "900 K": -229}, "gap_of_these_bands_eV": 5.29}, "structure": {"cell": {"a": 5.384, "b": 6.604, "c": 12.225, "beta": 101.04}, "sites": [["Zr", "2a", 0.1814, 0.0026, 0.369], ["H", "2a", -0.0576, 0.8523, 0.9711], ["H", "2a", 0.0051, 0.9206, 0.0948], ["H", "2a", 0.1675, 0.431, 0.2221], ["H", "2a", 0.111, 0.5953, 0.1274], ["H", "2a", 0.3535, 0.9218, 0.0385], ["H", "2a", 0.4847, 0.5933, 0.1855], ["P", "2a", 0.245, 0.5037, 0.4423], ["P", "2a", 0.3814, 0.4095, 0.8087], ["O", "2a", 0.0825, 0.4995, 0.5321], ["O", "2a", 0.1157, 0.4955, 0.775], ["O", "2a", 0.0649, 0.8334, 0.041], ["O", "2a", 0.1859, 0.3187, 0.3652], ["O", "2a", 0.1864, 0.6916, 0.3693], ["O", "2a", 0.2137, 0.4761, 0.1526], ["O", "2a", 0.3553, 0.175, 0.7958], ["O", "2a", 0.4678, 0.466, 0.9345], ["O", "2a", 0.4296, -0.0066, 0.257], ["O", "2a", 0.4752, 0.0027, 0.502]], "relaxed_in": "r²SCAN+rVV10", "starting_structure": "a measured one from the Crystallography Open Database"}, "ground_state": {"method": "r²SCAN+rVV10", "program": "dft", "energy_above_hull_meV_per_atom": 14, "magnetic_order": "none"}, "notes_on_the_results": {"notes": ["The electrons are so heavy that they may hop rather than move in bands, which the calculation assumes.", "The bands have a gap of 5.29 eV, against a gap of 5.32 eV without spin–orbit coupling.", "Within 0.3 eV of their bottom, the conduction bands have minima at the zone-boundary point k = (0, 0, 0.5) (one valley), at the zone-boundary point k = (0, 0, 0.5) (one valley, 0.07 eV higher), at the zone-boundary point k = (0, 0.5, 0) (one valley, in one spin–orbit branch, 0.08 eV higher), at a point near k = (0, 0.38, 0.5) (2 valleys, in one spin–orbit branch, 0.12 eV higher) and further off at other points. Here k is in the reciprocal axes of the conventional cell. Valleys with a barrier of under 15 meV between them count as one. Where the coupling parts the spins, a valley that is named for a point may lie beside it. Where two bands cross, the interpolation can make the crossing look like a valley.", "The sums count the calculated bands' states within 1.2 eV of the band edges, with BoltzTraP2's limit on the Fermi function's argument (fd._FD_XMAX) set to 60. For the second set, our script finds the mean squared velocity at each energy in bins of 0.005 meV, on up to eight randomly shifted k-meshes.", "BoltzTraP2 interpolated the bands from 1,089 k-points that symmetry leaves distinct, and misses further points near the edges by about 1 meV. The crystal's lattice planes lie up to 12.0 Å apart, so each k-point near a band edge was put on a line of 16 across the zone, at right angles to those planes. As a check, the sums were repeated with lines of half as many, and with a Fourier series that is smoother from one line to the next, each time with other random shifts. That changes the given tables of Seebeck coefficients and conductivities by 2% or less, with a coefficient's size taken as at least 86 μV/K and at most 500.", "The values without an axis are for grains of all orientations side by side. In so low a symmetry the axes are the conductivity's principal ones, which are found anew at each doping and temperature. It can conduct under 5% as well along the third as it does at best, so the coefficient there is of little use.", "The highest power factor is sought among the dopings of 10¹⁷ to 10²¹ per cm³ that give the coefficient the carriers' own sign, and leave the Fermi level within 0.5 eV of the gap. At 600 and 900 K it is still rising at one of those limits.", "The remaining notes are on the crystal's structure and ground state.", "The crystal's relaxation moved far from the starting structure."]}, "run_times": {"this_property": ["r²SCAN single point, 2 runs (38 atoms): 14 s (24 k-points) and 34 s (96 k-points) on 4 vCPUs (AMD EPYC 9R45).", "r²SCAN single point with band energies (38 atoms, 24 k-points, bands at 76 k-points): 22 s on 16 vCPUs (AMD EPYC).", "r²SCAN single point with band energies (38 atoms, 24 k-points, bands at 32 k-points): 27 s on 4 vCPUs (AMD EPYC 9R45).", "r²SCAN+SOC single point with band energies, 2 runs (38 atoms, 24 k-points): 57 s (bands at 33 k-points) and 2.1 min (bands at 100 k-points) on 16 vCPUs (Intel Xeon).", "r²SCAN+SOC single point with band energies, 5 runs (38 atoms, 24 k-points, bands at 198 k-points): 3.6 to 7.8 min each on 16 vCPUs (Intel Xeon), summing to 29 min.", "BoltzTraP2, band interpolation and Boltzmann transport, 3 runs (38 atoms, 40 bands): from 61 s (549 irreducible k-points) to 88 s (1,089 irreducible k-points) on 4 vCPUs (AMD EPYC), summing to 3.8 min.", "BoltzTraP2, band interpolation and search for valleys (38 atoms, 40 bands, 105 irreducible k-points): 3 s on 4 vCPUs (Intel Xeon).", "Together these used 9.0 vCPU-hours."]}}